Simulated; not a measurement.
{"series": "Guests making the same hops into vacancies of amorphous Ni₆₀Nb₄₀, in which only the guest changes", "guest": "K", "host": "amorphous Ni₆₀Nb₄₀", "what": "One K atom on a site of Nb or Ni, hopping into a vacancy of that site's element beside it. A real glass needn't diffuse by vacancies, which can close up, above all when it's warm.", "method": "Plane-wave PAW DFT in our DFT code, in neutral cells at the host's own lattice, with a Gaussian smearing of 0.1 eV and no vibrational terms. r²SCAN relaxed the atoms to about 0.025 eV/Å, and ran climbing-image elastic bands to 0.06, at the one k-point (¼, ¼, ¼) and without the program's default test that a top has only one unstable direction. Its energies are single points with a search for lower electronic states, on a shifted 2×2×2 mesh, with a smooth cutoff centred on 510 eV, and are extrapolated to no smearing. PBEsol and RPBE have the same structures, scaled to the host's volume in that functional, with no relaxation or search of their own, so a very low barrier can come out negative. They start from r²SCAN's state, or for a foreign guest from V to Ni afresh, with a moment on it.", "search": "The learned potential PET-MAD-S 1.6 tried 96 random vacancies, each with up to three of its nearest like atoms. 64 stayed open at both ends of a hop with a barrier, and each took its easiest such hop. r²SCAN ran 12 of them for the host's own atom, and these are among those that it confirmed. So they aren't a fair sample of all its sites, and probably favour that atom over a guest. A guest starts from that atom's band. The potential also relaxed three bowed paths for it, and r²SCAN ran the lowest that went another way, if that was about as low. Other neighbours' hops, and the vacancy's way back round the guest, weren't tried.", "definitions": "The substitution energy is that of exchanging a host atom for the guest, with both elements as reservoirs. It and the binding count from any lower state to which the host relaxed once its atom was put back (host_settled_by_eV). A vacancy's formation energy is against its own element too. The binding is positive where the guest makes the vacancy cheaper to form. The barrier is the path's top over its start. The activation over the host's own atom is the guest's barrier, less that atom's on the same hop and less the binding. An element's reference is its crystal, relaxed in each functional: body-centred cubic K; body-centred cubic Nb; face-centred cubic Ni (μB an atom: 0.7 in r²SCAN, 0.6 in PBEsol, 0.7 in RPBE). A rate is (kT/h) exp(−barrier/kT), with that prefactor assumed, for a guest that is already at the start. It ignores the hop back, and so is no rate of diffusion. Neighbours lie within 0.45 Å of the sum of the two covalent radii. Charges and volumes are Bader's, and are null where the program warned of unstable basins at or beside the guest, and for Be, whose charges proved erratic. Moments are Hirshfeld's, and in a host that is otherwise no magnet a small one on the cell alone may be an artefact. atoms_near lists those within 3.6 Å of the guest, by their x, y and z from it in Å. band is at the one k-point, and gives each image's distance of the guest from its start in Å, and its energy in eV. Of the other bands, an unfinished one was usually stopped as too high, so its top is no saddle, and one to no well ends under 0.05 eV below its top. band's_warnings are the program's own codes. estimated_change_at_a_relaxed_volume_eV comes from the pressures and the bulk modulus, and isn't included in any value.", "lab_check": "This missed its check. In 14 cases in glasses of metals alone, changes between guests in the main method's mean activation over the host's own atom were set against those in measured activation energies of diffusion (Hahn et al., 1987; Dörner and Mehrer, 1991; Sharma et al., 1994; Faupel et al., 2003). They were off by a mean of 0.28 eV, or 99% of their measured size, and 3 of the 6 over 0.3 eV had the right sign. No barrier, binding, substitution energy or vacancy's energy was checked by itself.", "known_errors": "Sites differ, and one guest's barriers in one host scatter by a median 60% of their mean. A missed path leaves a barrier too high. Twice as many bowed paths from another seed moved 48 barriers by a mean of 0.000 eV (0.0% of their mean size). Going from the one k-point to the mesh moved 1309 barriers of voids and vacancies by a mean of 0.05 eV (5% of their mean size), and a 3×3×3 mesh then moved 16 voids' barriers by a mean of 0.02 eV (1% of their mean size). VASP's r²SCAN, on the same structures, differed from 23 barriers by a mean of 0.005 eV (0.5% of their mean size). The test of a top's order left 13 voids' barriers unchanged, 12 of them in metallic glasses. Three more, in trial cells of nitrides, gave no comparison, as the repeat found a lower start. No larger cell was tried.", "the_host": {"cells": "3 periodic cells with no surface, chosen from four or five for a low energy and no strong Bragg peak, though so small a cell can be partly ordered or demixed. Learned potentials quenched them from the melt (NEP89, under 1 GPa, at about 1, 2 and 6 K/ps). The learned PET-MAD-S 1.6 annealed each briefly and kept whichever of 580 or more local disturbances, swaps of unlike atoms among them, lowered it, and r²SCAN relaxed it to about zero stress. Such a glass can still settle further, and a deposited film can be more porous, less pure or crystalline.", "atoms_in_a_cell": {"Nb": 40, "Ni": 60}, "in_r²SCAN_without_spin": {"density_g_cm3": 8.9, "one_cell's_rough_bulk_modulus_GPa": 210, "states_at_the_Fermi_level_per_eV_and_atom": 0.9, "mean_Bader_charges_e": {"Nb": 0.94, "Ni": -0.62}}}, "over_the_hops": {"on_Nb_sites": {"substitution_energy_eV": {"count": 2, "mean": {"r²SCAN": 4.49, "PBEsol": 4.39, "RPBE": 4.45}, "r²SCAN's_range": [4.44, 4.53], "r²SCAN's_standard_error": 0.04, "methods'_agreement_beyond_0.05_eV": {"on_each_member's_sign": {"agree": 2, "disagree": 0}, "on_each_pair's_order": {"agree": 0, "disagree": 0, "too_close_to_tell": 1}}}, "binding_to_the_vacancy_eV": null, "barrier_eV": null, "activation_over_the_host's_own_atom_eV": null}, "on_Ni_sites": {"substitution_energy_eV": {"count": 2, "mean": {"r²SCAN": 5.73, "PBEsol": 5.69, "RPBE": 5.72}, "r²SCAN's_range": [5.53, 5.92], "r²SCAN's_standard_error": 0.2, "methods'_agreement_beyond_0.05_eV": {"on_each_member's_sign": {"agree": 2, "disagree": 0}, "on_each_pair's_order": {"agree": 1, "disagree": 0}}}, "binding_to_the_vacancy_eV": null, "barrier_eV": null, "activation_over_the_host's_own_atom_eV": null}}, "hops": [{"hop": 1, "cell": 1, "between_sites_of": "Nb", "no_barrier": "From both sites the guest relaxed to within 1 Å of one place, so it makes no hop between them.", "no_binding": "The guest's places with and without the vacancy are 1.3 Å apart, so the difference between two sites might count as binding.", "doubts": ["At the start, the guest lies over 1 Å from its place in the hop of the host's own atom."], "substitution_energy_eV": {"r²SCAN": 4.53, "PBEsol": 4.4, "RPBE": 4.51}, "barrier_of_the_host's_own_atom_eV": {"r²SCAN": 0.83, "PBEsol": 0.89, "RPBE": 0.91}, "vacancy's_formation_energy_with_no_guest_eV": {"r²SCAN": 2.83, "PBEsol": 2.92, "RPBE": 2.54}, "in_r²SCAN": {"with_no_vacancy": {"distance_from_the_site_Å": 0.2, "neighbours": {"Nb": {"count": 8, "shortest_Å": 2.96, "mean_Å": 3.11}, "Ni": {"count": 8, "shortest_Å": 2.83, "mean_Å": 3.04}}, "charge_e": 0.52, "volume_Å³": 14.0, "moment_μB": 0.0}, "at_the_start": {"neighbours": {"Nb": {"count": 10, "shortest_Å": 2.82, "mean_Å": 3.68}, "Ni": {"count": 11, "shortest_Å": 2.74, "mean_Å": 3.23}}, "charge_e": 0.61, "volume_Å³": 15.6, "moment_μB": 0.0, "atoms_near": "Ni 0.26 -2.69 0.48; Ni 1.07 -0.83 2.41; Ni 1.36 2.40 -0.31; Nb -0.99 0.89 -2.49; Ni -0.78 -2.05 -1.81; Nb 0.35 2.03 2.30; Ni 1.64 1.25 -2.58; Ni 1.50 -2.59 -1.66; Ni -2.84 -0.69 -1.79; Nb -1.34 -2.06 2.41; Ni -2.96 1.62 -0.75; Ni 2.74 -1.98 1.11"}}}, {"hop": 2, "cell": 1, "between_sites_of": "Nb", "no_barrier": "From both sites the guest relaxed to within 1 Å of one place, so it makes no hop between them.", "no_binding": "The guest's places with and without the vacancy are 1.6 Å apart, so the difference between two sites might count as binding.", "doubts": ["At the start, the guest lies over 1 Å from its place in the hop of the host's own atom."], "substitution_energy_eV": {"r²SCAN": 4.44, "PBEsol": 4.37, "RPBE": 4.39}, "barrier_of_the_host's_own_atom_eV": {"r²SCAN": 0.77, "PBEsol": 0.83, "RPBE": 0.78}, "vacancy's_formation_energy_with_no_guest_eV": {"r²SCAN": 2.2, "PBEsol": 2.27, "RPBE": 2.02}, "in_r²SCAN": {"with_no_vacancy": {"distance_from_the_site_Å": 0.2, "neighbours": {"Nb": {"count": 5, "shortest_Å": 2.91, "mean_Å": 3.05}, "Ni": {"count": 11, "shortest_Å": 2.63, "mean_Å": 2.95}}, "charge_e": 0.53, "volume_Å³": 13.4, "moment_μB": 0.0}, "at_the_start": {"neighbours": {"Nb": {"count": 7, "shortest_Å": 3.12, "mean_Å": 3.53}, "Ni": {"count": 10, "shortest_Å": 2.51, "mean_Å": 2.99}}, "charge_e": 0.57, "volume_Å³": 14.6, "moment_μB": 0.0, "atoms_near": "Ni 2.04 -0.84 -1.20; Ni -0.07 -0.85 -2.38; Ni -1.26 0.45 2.16; Ni -2.31 -1.38 0.68; Ni 1.31 1.27 2.23; Ni 1.27 1.26 -2.54; Nb 2.60 1.69 -0.35; Nb -2.95 1.11 -0.09; Ni -2.46 -0.36 -2.17; Ni 3.11 -0.49 0.99; Nb -0.67 2.97 1.36; Ni 0.59 -3.20 -0.89; Ni -0.86 -3.24 1.17; Nb -1.79 -2.72 -1.43"}}}, {"hop": 3, "cell": 2, "between_sites_of": "Ni", "no_barrier": "From both sites the guest relaxed to within 1 Å of one place, so it makes no hop between them.", "no_binding": "The guest's places with and without the vacancy are 1.9 Å apart, so the difference between two sites would count as binding.", "doubts": ["At the start, the guest lies over 1 Å from its place in the hop of the host's own atom."], "substitution_energy_eV": {"r²SCAN": 5.53, "PBEsol": 5.53, "RPBE": 5.47}, "barrier_of_the_host's_own_atom_eV": {"r²SCAN": 0.36, "PBEsol": 0.36, "RPBE": 0.3}, "vacancy's_formation_energy_with_no_guest_eV": {"r²SCAN": 2.02, "PBEsol": 2.16, "RPBE": 1.91}, "in_r²SCAN": {"with_no_vacancy": {"distance_from_the_site_Å": 0.7, "neighbours": {"Nb": {"count": 6, "shortest_Å": 2.74, "mean_Å": 3.01}, "Ni": {"count": 12, "shortest_Å": 2.54, "mean_Å": 3.15}}, "charge_e": 0.5, "volume_Å³": 13.6, "moment_μB": 0.0}, "at_the_start": {"neighbours": {"Nb": {"count": 9, "shortest_Å": 2.77, "mean_Å": 3.33}, "Ni": {"count": 9, "shortest_Å": 2.53, "mean_Å": 3.12}}, "charge_e": 0.52, "volume_Å³": 14.4, "moment_μB": 0.0, "atoms_near": "Ni 1.69 1.77 0.67; Nb -1.09 -0.51 2.49; Ni 1.90 1.25 -1.61; Nb -2.15 -1.82 -0.33; Nb -0.07 0.03 -2.84; Ni 0.32 -2.57 -1.73; Ni 2.96 -0.44 0.89; Ni -0.19 -3.14 0.66; Ni 0.30 2.94 -1.35; Ni 1.39 -1.93 2.28; Ni -1.83 2.05 -1.89; Nb -2.85 1.70 0.58; Nb 1.28 0.47 3.09; Ni -0.98 2.03 2.64; Nb 2.69 -1.12 -2.02"}}}, {"hop": 4, "cell": 3, "between_sites_of": "Ni", "no_barrier": "From both sites the guest relaxed to within 1 Å of one place, so it makes no hop between them.", "no_binding": "The guest's places with and without the vacancy are 2.6 Å apart, so the difference between two sites would count as binding.", "doubts": ["At the start, the guest lies over 1 Å from its place in the hop of the host's own atom."], "substitution_energy_eV": {"r²SCAN": 5.92, "PBEsol": 5.84, "RPBE": 5.98}, "barrier_of_the_host's_own_atom_eV": {"r²SCAN": 0.3, "PBEsol": 0.25, "RPBE": 0.17}, "vacancy's_formation_energy_with_no_guest_eV": {"r²SCAN": 1.45, "PBEsol": 1.59, "RPBE": 1.39}, "in_r²SCAN": {"with_no_vacancy": {"distance_from_the_site_Å": 0.6, "neighbours": {"Nb": {"count": 9, "shortest_Å": 2.66, "mean_Å": 3.18}, "Ni": {"count": 6, "shortest_Å": 2.56, "mean_Å": 2.87}}, "charge_e": 0.45, "volume_Å³": 13.2, "moment_μB": 0.0}, "at_the_start": {"neighbours": {"Nb": {"count": 10, "shortest_Å": 2.61, "mean_Å": 3.51}, "Ni": {"count": 7, "shortest_Å": 2.56, "mean_Å": 2.82}}, "charge_e": 0.49, "volume_Å³": 13.6, "moment_μB": 0.0, "atoms_near": "Ni -1.28 1.16 -1.88; Nb 1.87 0.22 1.81; Ni -0.98 -1.44 -2.01; Ni -0.49 1.69 2.06; Nb 1.26 0.02 -2.45; Ni 0.63 -2.37 1.52; Ni -2.71 -1.02 -0.08; Ni -2.51 1.39 0.73; Nb -1.28 -0.86 2.63; Ni 2.18 2.16 -0.13; Nb -1.21 -3.12 -0.05"}}}], "run_times": ["r²SCAN relaxations and elastic bands in our DFT code, for a hop into a vacancy, 4 runs (99 atoms): 28 to 43 s each on one H200.", "searches for lower electronic states, and single points in r²SCAN, PBEsol and RPBE, in our DFT code, 7 runs (99 to 100 atoms): 40 to 126 s each on one H200.", "a search for paths on the learned potential PET-MAD-S 1.6, 4 runs (99 atoms): 48 to 331 s each on 4 vCPUs (AMD EPYC, Intel Xeon).", "r²SCAN relaxations and elastic bands in our DFT code, for a hop into a vacancy, 4 runs (99 atoms): 16 to 20 s each on one H100.", "searches for lower electronic states, and single points in r²SCAN, PBEsol and RPBE, in our DFT code, 8 runs (99 to 100 atoms): 40 to 79 s each on one H100.", "r²SCAN relaxations in our DFT code, of a guest on the host's site, 4 runs (100 atoms): 209 to 344 s each on 8 vCPUs (AMD EPYC 9755).", "r²SCAN relaxation of an element's crystal in our DFT code, 3 runs (1 atoms): 7 to 9 s each on 8 vCPUs (AMD EPYC).", "PBEsol relaxation of an element's crystal in our DFT code, 3 runs (1 atoms): 7 s each on 8 vCPUs (AMD EPYC).", "RPBE relaxation of an element's crystal in our DFT code, 3 runs (1 atoms): 6 to 8 s each on 8 vCPUs (AMD EPYC)."]}